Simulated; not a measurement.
{"formula": "Ti5NbPt2", "space_group": "P-4m2", "property": "surface energy and work function", "of": {"face": "(0 0 1)", "terminations": ["Nb, with Ti2Pt at 1.26 Å beneath it as cut", "Ti2Pt, with Ti at 1.24 Å beneath it as cut"]}, "method": {"name": "r²SCAN on a slab", "program": "dft", "known_error": "In our r²SCAN tests on four faces of Fe and Ni, work functions were 0.25 to 1.0 eV too low, and Fe's mean surface energy matched measurement; other magnets' are untested."}, "notes": ["The slab was started in the crystal's magnetic order, and no other was tried at the face.", "The surface stress is rough: in our test on one face of a metal, it went from 0.8 to 1.9 N/m with the mesh and the thickness.", "The moments are sizes, for each element's outermost atoms, however deep those lie. Each is within a sphere whose radius is about 0.4 of its atom's shortest bond, so a change in that bond at the face changes the value by that alone.", "The cut breaks 19.3 Ti–Nb (2.50 to 3.11 Å), 15.5 Ti–Pt (2.81 Å), 15.5 Ti–Ti (3.10 Å) and 7.7 Nb–Pt (2.83 Å) bonds per nm², for the two new faces together.", "The slab's two sides differ, so its energy and stress are their means, and any pair of numbers is in the order of the terminations.", "The slab is bare and stoichiometric. A learned potential (PET-OMat) chose its cut and starting positions, from which r²SCAN relaxed it, with its middle held. A reconstruction may have been missed, and no other thickness was tried.", "The values leave out spin–orbit coupling."], "caution": "Some of these results are doubtful; see the notes after them.", "structure": {"cell": {"a": 5.087, "c": 4.991}, "sites": [["Ti", "1a", 0, 0, 0], ["Ti", "4k", 0.2508, 0.5, 0.2463], ["Nb", "1d", 0, 0, 0.5], ["Pt", "2g", 0, 0.5, 0.7491]], "relaxed_in": "r²SCAN", "starting_structure": "a calculated one from the Open Quantum Materials Database", "slab": {"atoms": 24, "thickness_A": 15.0, "surface_cell": {"a": 5.09, "b": 5.09, "gamma": 90.0}}}, "values": {"mean_surface_energy_J_per_m2": 2.43, "work_function_eV": [3.77, 4.22], "mean_tensile_surface_stress_averaged_over_directions_N_per_m": 2.6, "outer_atoms_move_out_from_slab_middle_A": [{"Nb": -0.08}, {"Pt": -0.18, "Ti": -0.11}], "moment_within_spheres_of_topmost_atoms_μB": [{"Ti": 0.13}, {"Ti": 0.59}], "their_moment_within_spheres_in_the_crystal_μB": [{"Ti": 0.38}, {"Ti": 0.38}]}, "ground_state": {"method": "r²SCAN", "program": "dft", "energy_above_hull_meV_per_atom": 0, "magnetic_order": "antiferromagnetic"}, "notes_on_the_results": {"notes": ["Those differ slightly, which adds to the error of any difference between the runs, and can by itself fail a check.", "Another cut of this face gives 2.36 J/m², as the mean of its two sides.", "Another cut of this face gives 2.41 J/m².", "The remaining notes are on the crystal's structure and ground state.", "DFT often gives a metal weak moments that the real one lacks, so this one's may not be real."]}, "run_times": {"this_property": ["The learned potential PET-OMat, first guess at the structure, which DFT may not use (8 atoms): 10 s on 4 vCPUs (AMD EPYC).", "The learned potential PET-OMat, screening and relaxations of candidate slabs, 3 runs (at most 96 atoms): from 44 s (1 face) to 2.2 min (12 faces) on 16 vCPUs (AMD EPYC), summing to 4.0 min.", "r²SCAN relaxation in a fixed cell, 5 runs (spin-polarised, cell with vacuum): from 2.2 min (24 atoms, 64 k-points, 5 steps) to 13 min (48 atoms, 36 k-points, 5 steps) on 16 vCPUs, summing to 35 min.", "r²SCAN single point, 12 runs (spin-polarised): from 20 s (8 atoms, 1,573 k-points) to 16 min (24 atoms, 88 k-points, cell with vacuum) on 16 vCPUs, summing to 54 min.", "r²SCAN relaxation in a fixed cell (24 atoms, 48 k-points, spin-polarised, cell with vacuum, 5 steps): 13 min on 16 vCPUs (AMD EPYC).", "r²SCAN relaxation in a fixed cell (48 atoms, 24 k-points, spin-polarised, cell with vacuum, 6 steps): 4.9 h on 32 vCPUs (Intel Xeon).", "r²SCAN relaxation in a fixed cell, with its SCF unconverged (48 atoms, 24 k-points, spin-polarised, cell with vacuum): 51 min on 16 vCPUs (Intel Xeon).", "Together these used 198 vCPU-hours.", "These runs were for 7 cuts of its faces together."]}}